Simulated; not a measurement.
{"material": "amorphous SiO₂/largely crystalline HfO₂ with an oxide layer of 75% Ca and 25% Li", "family": "dipole layers between amorphous silica and largely crystalline hafnia", "design": {"dopant": "Ca", "codopant": "Li", "share": 25}, "added_cations_1e14_per_cm2": {"Ca": 5.44, "Li": 1.81}, "method": "Learned potentials made this structure. NEP89 quenched the two films, and PET-MAD relaxed them, and then, with every mass set to 25 u, melted the middle of the stack at 5000 K, held it at 3200 K for 4.5 ps, cooled it to 1400 K in 9 ps and then to 100 K, and relaxed it. r²SCAN at 500 eV (PAW, Γ point, dipole correction) then relaxed it for up to 12 steps, towards 0.12 eV/Å. Atoms tagged 0 stayed where the potentials put them, and those tagged 2 moved as one body. The undoped stacks' and crystalline oxides' values were calculated beforehand in the DFT code, with the same PAW files. A threshold shift is the vacuum step of a blank, which is the same stack with a layer of HfO₂, less this stack's.", "check_against_measurements": "This method missed its check: for six elements, differences between mean shifts were 0.32 V off, where 0.25 was allowed and predicting no change gives 0.44. That supports a large change's direction, and not its size. The other quantities are unchecked. No measured shift was compared for Ca. No measured shift was compared for Li.", "limits": "There is no silicon channel, gate metal or fixed charge, and the layer was put at the interface by hand. The potentials have no explicit long-range electrostatics. PET-MAD's energies favour large dipoles more than r²SCAN's do, so it probably exaggerates differences between layers. The slab's free faces can set its gap. The melt's height is fixed by an assumed volume for each oxide, which the added thickness mostly repeats.", "note": "This is one small glass. Its step scatters from glass to glass by 0.6 to 1.2 V, depending on the layer, so only the mean of many is a prediction. A state's shares are as the DFT code divides it among the atoms, and another division would give other shares.", "zero_of_the_shifts": "The blank only adds HfO₂ to HfO₂, which should shift nothing, yet its vacuum step lies 0.26 ± 0.05 V from that of the stack with no layer, for an unknown cause. So the zero of these shifts is unsure by about that much, and those from the blank were mostly more negative than the measured ones.", "threshold_shift_of_all_cells_V": {"mean": -0.834, "standard_error": 0.082, "cells": 124, "mean_from_the_stack_with_no_layer": -0.563}, "r2SCAN": {"vacuum_step_hafnia_less_silica_eV": -0.879, "slab_gap_eV": 4.007, "highest_filled_state_shares": {"O": 0.94, "Si": 0.0, "Hf": 0.02, "Ca": 0.04, "Li": 0.0}, "lowest_empty_state_shares": {"O": 0.39, "Si": 0.0, "Hf": 0.61, "Ca": 0.0, "Li": 0.0}, "threshold_shift_V": -0.743, "largest_force_left_eV_per_angstrom": 0.098, "dopants": {"Ca": {"effective_coordination_number": 4.47, "oxygen_bond_angstrom": 2.332, "share_of_its_oxygens_on_Si": 0.5, "share_of_its_oxygens_on_Hf": 0.61}, "Li": {"effective_coordination_number": 2.91, "oxygen_bond_angstrom": 1.911, "share_of_its_oxygens_on_Si": 0.67, "share_of_its_oxygens_on_Hf": 0.33}}, "Si_O_Si_bridges": 44, "oxygens_on_one_Si": 8, "O_O_bonds": 0}, "structure_from_the_learned_potentials": {"cell_angstrom": [10.5, 10.5, 28.0], "elements": "O Si O Si O O O Si Si Si Si O O O O O O O Si O O O O O O O O Si Si O O O Si Si Si Si O O O O O Si O Si Si O O Si O O O Si Si Si O O Si O O O O O O O O O O Si Si O O Si O O O O Hf O Hf O Hf O O O O O O O Hf O O O O Hf O Hf Hf Hf Hf Hf O O O O O O O O Hf Hf O O O O O O O O Hf Hf O O Hf O Hf O O Hf O Hf O Hf O O Hf O Hf O Hf Hf O Hf O O O Ca O Ca Ca Ca O O Ca O Li O Li O Ca", "tags": "111000110111011110001100110111010010110011110001111000000001000001000001122112111111121221121221221122221211112111222112122222222112112122121122111111111111111", "positions_angstrom": [[8.236, 5.018, 12.372], [2.395, 1.101, 14.598], [6.178, 2.544, 9.577], [8.991, 2.382, 6.269], [5.299, 9.043, 7.168], [9.316, 6.219, 5.183], [2.001, 0.819, 13.02], [8.504, 0.693, 11.792], [4.609, 7.704, 7.751], [1.701, 5.118, 11.038], [5.128, 2.183, 10.81], [1.819, 0.27, 10.405], [9.418, 9.768, 7.53], [10.143, 0.592, 11.974], [6.894, 5.692, 9.582], [2.866, 4.827, 12.144], [4.296, 5.165, 9.464], [3.86, 3.095, 8.056], [1.38, 1.75, 6.628], [6.755, 5.609, 5.176], [0.361, 4.672, 11.834], [4.941, 7.62, 9.372], [10.026, 8.776, 5.182], [5.055, 3.831, 5.917], [5.204, 3.468, 11.824], [8.324, 1.168, 10.187], [8.08, 2.36, 7.623], [5.426, 6.167, 10.015], [9.448, 5.486, 11.534], [9.786, 7.085, 11.871], [10.437, 7.407, 7.381], [5.488, 0.836, 11.561], [5.292, 5.45, 5.849], [2.692, 6.386, 6.2], [2.755, 1.066, 9.364], [8.342, 5.941, 8.809], [5.194, 6.102, 11.645], [9.432, 5.426, 9.863], [0.071, 2.704, 6.541], [8.96, 0.892, 5.564], [1.925, 4.3, 9.663], [1.159, 0.077, 11.868], [1.614, 6.717, 10.721], [0.496, 7.852, 11.095], [9.948, 10.167, 6.032], [8.339, 5.241, 7.368], [8.464, 3.611, 5.35], [7.385, 1.646, 8.95], [7.786, 9.758, 12.088], [1.149, 8.95, 12.079], [3.893, 1.667, 14.679], [4.161, 2.634, 6.534], [5.199, 0.071, 7.683], [8.218, 5.172, 5.749], [0.951, 0.298, 6.03], [2.693, 2.35, 5.862], [10.4, 7.28, 5.75], [2.547, 5.174, 7.293], [3.906, 0.121, 8.661], [10.426, 8.577, 9.751], [8.208, 7.57, 8.65], [5.4, 6.366, 7.216], [3.919, 6.022, 5.166], [6.625, 0.3, 8.391], [1.715, 1.569, 8.191], [3.568, 2.128, 10.297], [4.995, 1.237, 6.557], [9.597, 8.398, 8.38], [3.162, 4.442, 8.621], [3.12, 7.67, 7.094], [1.366, 6.71, 5.348], [4.491, 4.801, 12.402], [5.517, 4.476, 17.061], [1.847, 9.725, 22.83], [1.848, 6.227, 22.834], [0.454, 4.533, 17.21], [4.107, 4.427, 18.585], [1.846, 2.724, 22.83], [6.69, 9.64, 16.7], [8.184, 6.247, 18.786], [4.297, 1.089, 18.722], [2.657, 8.398, 17.562], [0.152, 6.29, 19.133], [2.926, 6.092, 18.619], [2.958, 2.791, 19.011], [4.252, 4.477, 20.821], [7.039, 6.356, 15.114], [9.502, 4.482, 20.82], [2.998, 7.976, 22.406], [5.019, 9.691, 19.144], [0.229, 9.747, 19.125], [9.506, 7.975, 20.821], [0.095, 8.03, 17.098], [2.995, 0.975, 22.403], [6.773, 0.978, 21.017], [1.413, 6.424, 17.327], [0.412, 9.725, 21.301], [5.663, 6.226, 21.305], [4.227, 7.791, 18.73], [9.189, 8.022, 18.621], [9.499, 0.981, 20.818], [1.527, 4.477, 21.016], [9.539, 9.729, 22.769], [9.537, 2.729, 22.77], [5.427, 6.161, 19.16], [9.54, 6.227, 22.776], [5.766, 0.984, 17.273], [7.046, 2.53, 15.376], [1.233, 9.799, 17.179], [9.41, 4.554, 18.618], [6.777, 4.478, 21.015], [3.027, 3.895, 16.774], [0.229, 2.736, 19.141], [5.683, 9.34, 14.942], [4.249, 0.976, 20.82], [7.1, 6.226, 22.834], [4.29, 9.728, 22.778], [10.467, 1.007, 17.07], [6.776, 2.897, 17.288], [8.244, 0.977, 22.402], [2.584, 0.738, 17.721], [4.29, 6.224, 22.774], [8.249, 7.976, 22.405], [1.532, 7.976, 21.014], [2.995, 4.474, 22.404], [7.096, 2.729, 22.832], [6.78, 7.975, 21.016], [5.659, 2.728, 21.304], [7.098, 9.725, 22.831], [9.366, 0.932, 18.775], [4.627, 4.733, 13.992], [5.66, 9.726, 21.305], [8.107, 9.92, 18.554], [8.119, 4.503, 17.018], [0.41, 2.727, 21.301], [8.245, 2.585, 18.628], [8.247, 4.477, 22.404], [1.524, 0.976, 21.014], [1.562, 2.663, 17.487], [0.412, 6.228, 21.305], [5.486, 2.784, 19.121], [6.859, 6.227, 17.056], [4.254, 7.982, 20.823], [4.286, 2.726, 22.773], [5.326, 7.803, 17.07], [7.667, 8.324, 13.993], [2.072, 10.121, 15.32], [5.987, 0.907, 13.846], [9.201, 1.523, 14.882], [2.278, 4.473, 14.626], [8.057, 1.744, 12.93], [8.072, 10.228, 15.445], [3.721, 8.235, 15.357], [1.379, 2.255, 15.237], [4.509, 3.319, 15.508], [7.9, 7.993, 17.024], [6.33, 9.852, 10.881], [2.173, 6.477, 15.525], [7.05, 4.406, 14.043]]}, "structure_after_r2SCAN": {"cell_angstrom": [10.5, 10.5, 28.0], "elements": "O Si O Si O O O Si Si Si Si O O O O O O O Si O O O O O O O O Si Si O O O Si Si Si Si O O O O O Si O Si Si O O Si O O O Si Si Si O O Si O O O O O O O O O O Si Si O O Si O O O O Hf O Hf O Hf O O O O O O O Hf O O O O Hf O Hf Hf Hf Hf Hf O O O O O O O O Hf Hf O O O O O O O O Hf Hf O O Hf O Hf O O Hf O Hf O Hf O O Hf O Hf O Hf Hf O Hf O O O Ca O Ca Ca Ca O O Ca O Li O Li O Ca", "tags": "111000110111011110001100110111010010110011110001111000000001000001000001122112111111121221121221221122221211112111222112122222222112112122121122111111111111111", "positions_angstrom": [[8.23, 5.004, 12.186], [2.627, 1.16, 14.327], [6.196, 2.547, 9.537], [8.991, 2.382, 6.269], [5.299, 9.043, 7.168], [9.316, 6.219, 5.183], [2.196, 0.89, 12.766], [8.615, 0.702, 11.624], [4.609, 7.704, 7.751], [1.725, 5.133, 11.001], [5.148, 2.165, 10.763], [1.825, 0.181, 10.286], [9.418, 9.768, 7.53], [10.247, 0.647, 11.945], [6.902, 5.67, 9.557], [2.924, 4.831, 12.055], [4.296, 5.175, 9.446], [3.86, 3.095, 8.056], [1.38, 1.75, 6.628], [6.755, 5.609, 5.176], [0.399, 4.7, 11.825], [4.953, 7.626, 9.361], [10.026, 8.776, 5.182], [5.055, 3.831, 5.917], [5.243, 3.462, 11.756], [8.458, 1.181, 10.039], [8.08, 2.36, 7.623], [5.444, 6.168, 9.976], [9.492, 5.5, 11.47], [9.819, 7.091, 11.859], [10.437, 7.407, 7.381], [5.552, 0.801, 11.448], [5.292, 5.45, 5.849], [2.692, 6.386, 6.2], [2.765, 1.067, 9.342], [8.342, 5.941, 8.809], [5.234, 6.121, 11.596], [9.501, 5.472, 9.805], [0.071, 2.704, 6.541], [8.96, 0.892, 5.564], [1.916, 4.292, 9.641], [1.241, 0.078, 11.777], [1.642, 6.732, 10.692], [0.524, 7.864, 11.075], [9.948, 10.167, 6.032], [8.339, 5.241, 7.368], [8.464, 3.611, 5.35], [7.398, 1.646, 8.92], [7.939, 9.747, 11.855], [1.178, 8.963, 12.057], [4.115, 1.721, 14.439], [4.161, 2.634, 6.534], [5.199, 0.071, 7.683], [8.218, 5.172, 5.749], [0.951, 0.298, 6.03], [2.693, 2.35, 5.862], [10.4, 7.28, 5.75], [2.547, 5.174, 7.293], [3.906, 0.121, 8.661], [10.434, 8.582, 9.742], [8.208, 7.57, 8.65], [5.4, 6.366, 7.216], [3.919, 6.022, 5.166], [6.625, 0.3, 8.391], [1.715, 1.569, 8.191], [3.57, 2.117, 10.289], [4.995, 1.237, 6.557], [9.597, 8.398, 8.38], [3.162, 4.442, 8.621], [3.12, 7.67, 7.094], [1.366, 6.71, 5.348], [4.548, 4.804, 12.32], [5.741, 4.506, 16.687], [2.108, 9.788, 22.447], [2.109, 6.29, 22.451], [0.678, 4.602, 16.824], [4.342, 4.483, 18.225], [2.107, 2.787, 22.447], [6.89, 9.677, 16.39], [8.442, 6.3, 18.451], [4.54, 1.137, 18.35], [2.869, 8.447, 17.227], [0.403, 6.362, 18.761], [3.176, 6.151, 18.274], [3.21, 2.838, 18.663], [4.513, 4.54, 20.438], [7.215, 6.43, 14.832], [9.763, 4.545, 20.436], [3.259, 8.038, 22.023], [5.286, 9.743, 18.747], [0.474, 9.814, 18.76], [9.767, 8.037, 20.438], [0.308, 8.098, 16.733], [3.256, 1.038, 22.02], [7.034, 1.04, 20.634], [1.648, 6.509, 16.999], [0.673, 9.788, 20.918], [5.924, 6.289, 20.922], [4.45, 7.846, 18.364], [9.428, 8.082, 18.267], [9.76, 1.044, 20.435], [1.788, 4.54, 20.633], [9.8, 9.792, 22.386], [9.798, 2.792, 22.387], [5.689, 6.221, 18.764], [9.801, 6.289, 22.393], [5.997, 1.042, 16.91], [7.342, 2.544, 15.1], [1.452, 9.85, 16.83], [9.654, 4.608, 18.236], [7.038, 4.541, 20.632], [3.215, 4.0, 16.467], [0.478, 2.799, 18.768], [5.89, 9.377, 14.64], [4.51, 1.039, 20.437], [7.36, 6.289, 22.45], [4.55, 9.79, 22.395], [10.688, 1.046, 16.703], [7.018, 2.948, 16.973], [8.505, 1.04, 22.019], [2.807, 0.779, 17.39], [4.55, 6.287, 22.391], [8.51, 8.039, 22.022], [1.793, 8.039, 20.631], [3.256, 4.537, 22.021], [7.357, 2.791, 22.448], [7.04, 8.038, 20.633], [5.92, 2.791, 20.921], [7.359, 9.788, 22.448], [9.599, 0.982, 18.408], [4.693, 4.786, 13.896], [5.921, 9.788, 20.922], [8.343, 9.981, 18.216], [8.335, 4.571, 16.676], [0.67, 2.79, 20.918], [8.504, 2.65, 18.285], [8.508, 4.54, 22.021], [1.784, 1.039, 20.631], [1.801, 2.706, 17.166], [0.672, 6.29, 20.922], [5.732, 2.839, 18.755], [7.066, 6.285, 16.776], [4.515, 8.045, 20.44], [4.547, 2.789, 22.39], [5.527, 7.846, 16.708], [7.879, 8.328, 13.744], [2.314, 10.167, 14.997], [6.18, 0.95, 13.684], [9.409, 1.55, 14.553], [2.309, 4.546, 14.406], [8.122, 1.785, 12.685], [8.28, 10.263, 15.144], [3.952, 8.249, 14.998], [1.607, 2.308, 14.951], [4.613, 3.426, 15.262], [8.103, 8.045, 16.712], [6.405, 9.833, 10.762], [2.335, 6.582, 15.178], [7.122, 4.454, 13.901]]}, "run_times": ["melt and quench of 2 cells with the learned potential PET-MAD, 64 runs (159 atoms): 1,928 to 5,851 s each on 4 vCPUs (AMD EPYC, Intel Xeon).", "r²SCAN relaxation, 124 runs (159 atoms): 124 to 1,254 s each on 16 vCPUs (AMD EPYC, Intel Xeon).", "HSE06 single point, 4 runs (159 atoms): 362 to 1,818 s each on 16 vCPUs (AMD EPYC, Intel Xeon)."]}